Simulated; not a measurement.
{"formula": "Ba3AlO5", "space_group": "I4/mcm", "property": "surface energy and work function", "of": {"face": "(1 1 0)", "terminations": ["half a plane of O, with Ba at 0.43 Å beneath it as cut", "half a plane of O, with Ba2Al2O4 at 1.38 Å beneath it as cut"]}, "method": {"name": "r²SCAN on a slab", "program": "dft", "known_error": "In our r²SCAN tests on four faces of Fe and Ni, work functions were 0.25 to 1.0 eV too low, and Fe's mean surface energy matched measurement; other magnets' are untested."}, "notes": ["The slab was started in the crystal's magnetic order, and no other was tried at the face.", "The surface stress is rough: in our test on one face of a metal, it went from 0.8 to 1.9 N/m with the mesh and the thickness.", "The moments are sizes, for each element's outermost atoms, however deep those lie. Each is within a sphere whose radius is about 0.4 of its atom's shortest bond, so a change in that bond at the face changes the value by that alone.", "The cut leaves half of one plane on each side, and a face that ends in a whole plane can have very different values.", "The cut breaks 25.2 Ba–O (2.64 to 3.03 Å) and 1.7 Al–O (1.77 Å) bonds per nm², for the two new faces together.", "The slab's two sides differ, so its energy and stress are their means, and any pair of numbers is in the order of the terminations.", "The slab is bare and stoichiometric. A learned potential (PET-OMat) chose its cut and starting positions, from which r²SCAN relaxed it, with its middle held. A reconstruction may have been missed, and no other thickness was tried.", "The remaining notes are on the crystal's structure and ground state.", "Without a U, r²SCAN can turn an insulating oxide or halide with moments into a metal.", "r²SCAN can give a metal moments that are too large, or that the real one lacks, and can choose the wrong order."], "caution": "Some of these results are doubtful; see the notes after them.", "values": {"mean_surface_energy_J_per_m2": 0.71, "work_function_eV": [3.59, 4.66], "mean_tensile_surface_stress_averaged_over_directions_N_per_m": 0.0, "outer_atoms_move_out_from_slab_middle_A": [{"O": -0.48}, {"O": -0.21}], "moment_within_spheres_of_topmost_atoms_μB": [{"O": 0.74}, {"O": 0.48}], "their_moment_within_spheres_in_the_crystal_μB": [{"O": 0.13}, {"O": 0.13}]}, "structure": {"cell": {"a": 7.23, "c": 11.661}, "sites": [["Ba", "4a", 0, 0, 0.25], ["Ba", "8h", 0.1769, 0.6769, 0], ["Al", "4b", 0, 0.5, 0.25], ["O", "4c", 0, 0, 0], ["O", "16l", 0.1345, 0.6345, 0.3449]], "relaxed_in": "r²SCAN", "starting_structure": "a calculated one from the Alexandria database", "slab": {"atoms": 54, "thickness_A": 15.3, "surface_cell": {"a": 7.75, "b": 7.75, "gamma": 97.5}}}, "ground_state": {"method": "r²SCAN", "program": "dft", "energy_above_hull_meV_per_atom": 55, "magnetic_order": "ferromagnetic"}, "notes_on_the_results": {"notes": ["Relaxing moves O atoms by up to 1.0 Å, so the values are of a face that has rearranged, and may no longer end as it was cut.", "Another cut of this face gives 0.74 J/m², as the mean of its two sides."]}, "run_times": {"this_property": ["The learned potential PET-OMat, first guess at the structure, which DFT may not use (18 atoms): 10 s on 4 vCPUs (AMD EPYC).", "The learned potential PET-OMat, screening and relaxations of candidate slabs, 3 runs (at most 96 atoms): from 59 s (1 face) to 9.9 min (13 faces) on 16 vCPUs (AMD EPYC), summing to 12 min.", "r²SCAN relaxation in a fixed cell, 5 runs (25 k-points, spin-polarised, cell with vacuum): from 34 s (36 atoms, 5 steps) to 3.9 min (36 atoms, 8 steps) on 16 vCPUs (AMD EPYC), summing to 11 min.", "r²SCAN single point, 8 runs (spin-polarised): from 49 s (18 atoms, 637 k-points) to 5.7 min (36 atoms, 56 k-points, cell with vacuum) on 16 vCPUs (AMD EPYC), summing to 17 min.", "Together these used 11 vCPU-hours.", "These runs were for 5 cuts of its faces together."]}}